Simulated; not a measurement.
{"material": "amorphous SiO₂/largely crystalline HfO₂ with an oxide layer of 50% Ba and 50% Ta", "family": "dipole layers between amorphous silica and largely crystalline hafnia", "design": {"dopant": "Ta", "codopant": "Ba", "share": 50}, "added_cations_1e14_per_cm2": {"Ba": 3.63, "Ta": 3.63}, "method": "Learned potentials made this structure. NEP89 quenched the two films, and PET-MAD relaxed them, and then, with every mass set to 25 u, melted the middle of the stack at 5000 K, held it at 3200 K for 4.5 ps, cooled it to 1400 K in 9 ps and then to 100 K, and relaxed it. r²SCAN at 500 eV (PAW, Γ point, dipole correction) then relaxed it for up to 12 steps, towards 0.12 eV/Å. Atoms tagged 0 stayed where the potentials put them, and those tagged 2 moved as one body. The undoped stacks' and crystalline oxides' values were calculated beforehand in the DFT code, with the same PAW files. A threshold shift is the vacuum step of a blank, which is the same stack with a layer of HfO₂, less this stack's.", "check_against_measurements": "This method missed its check: for six elements, differences between mean shifts were 0.32 V off, where 0.25 was allowed and predicting no change gives 0.44. That supports a large change's direction, and not its size. The other quantities are unchecked. No measured shift was compared for Ba.", "limits": "There is no silicon channel, gate metal or fixed charge, and the layer was put at the interface by hand. The potentials have no explicit long-range electrostatics. PET-MAD's energies favour large dipoles more than r²SCAN's do, so it probably exaggerates differences between layers. The slab's free faces can set its gap. The melt's height is fixed by an assumed volume for each oxide, which the added thickness mostly repeats.", "note": "This is one small glass. Its step scatters from glass to glass by 0.6 to 1.2 V, depending on the layer, so only the mean of many is a prediction. A state's shares are as the DFT code divides it among the atoms, and another division would give other shares.", "zero_of_the_shifts": "The blank only adds HfO₂ to HfO₂, which should shift nothing, yet its vacuum step lies 0.26 ± 0.05 V from that of the stack with no layer, for an unknown cause. So the zero of these shifts is unsure by about that much, and those from the blank were mostly more negative than the measured ones.", "threshold_shift_of_all_cells_V": {"mean": -0.731, "standard_error": 0.082, "cells": 128, "mean_from_the_stack_with_no_layer": -0.466}, "r2SCAN": {"vacuum_step_hafnia_less_silica_eV": -2.139, "slab_gap_eV": 3.685, "highest_filled_state_shares": {"O": 0.95, "Si": 0.05, "Hf": 0.0, "Ta": 0.0, "Ba": 0.0}, "lowest_empty_state_shares": {"O": 0.43, "Si": 0.0, "Hf": 0.24, "Ta": 0.31, "Ba": 0.02}, "threshold_shift_V": 0.77, "largest_force_left_eV_per_angstrom": 0.118, "dopants": {"Ba": {"effective_coordination_number": 6.15, "oxygen_bond_angstrom": 2.72, "share_of_its_oxygens_on_Si": 0.32, "share_of_its_oxygens_on_Hf": 0.64}, "Ta": {"effective_coordination_number": 5.12, "oxygen_bond_angstrom": 1.937, "share_of_its_oxygens_on_Si": 0.45, "share_of_its_oxygens_on_Hf": 0.45}}, "Si_O_Si_bridges": 42, "oxygens_on_one_Si": 13, "O_O_bonds": 0}, "structure_from_the_learned_potentials": {"cell_angstrom": [10.5, 10.5, 30.0], "elements": "O O Si O O O O Si Si O O Si O O O Si O O Si Si Si O O Si O O O Si O O Si Si O O O O O Si Si O O O Si Si O O Si O O Si O O O O O O O O O Si O Si Si O O O O Si Si O O Si Hf O O O Hf Hf O O O Hf O Hf O Hf Hf O O Hf Hf O O O O Hf O O O O Hf Hf O Hf Hf O O O O O O O O O Hf Hf Hf Hf O O O O O Hf O O Hf O O O O Hf O O O Hf Hf O O O Hf O O O O Ta O O O O O O O O Ba O Ba Ta O Ba O O Ba Ta O Ta", "tags": "1000101110101100011011011111001100111011010100010001010111100101000010001122121211112122222221222112121221121122111212221221111111121222112212211111111111111111111111", "positions_angstrom": [[9.986, 1.549, 12.035], [0.514, 7.755, 8.186], [7.578, 5.099, 6.225], [5.448, 2.96, 7.579], [10.118, 9.535, 11.11], [6.96, 9.418, 6.008], [7.934, 10.259, 12.491], [8.501, 2.534, 11.707], [2.852, 0.405, 9.748], [1.35, 4.02, 5.64], [1.349, 10.356, 12.726], [0.034, 3.964, 6.625], [1.425, 0.959, 10.326], [7.493, 6.44, 14.598], [3.249, 5.728, 5.871], [6.077, 6.374, 8.478], [7.47, 6.648, 5.651], [10.081, 6.049, 10.131], [0.426, 0.399, 11.478], [3.808, 7.034, 6.635], [5.576, 3.531, 11.323], [9.609, 3.761, 11.368], [5.039, 7.69, 5.806], [8.889, 0.84, 17.256], [1.558, 5.172, 11.624], [7.856, 1.495, 10.57], [8.081, 2.155, 13.371], [5.377, 6.341, 11.533], [6.71, 7.757, 7.912], [0.316, 5.029, 7.816], [7.927, 0.403, 9.415], [2.004, 8.904, 13.08], [4.504, 6.445, 8.009], [2.979, 3.756, 7.712], [2.002, 5.106, 14.991], [3.679, 10.483, 11.091], [10.032, 5.758, 12.935], [4.164, 3.02, 8.536], [10.379, 5.15, 11.48], [7.17, 3.565, 11.426], [4.05, 3.232, 5.388], [2.058, 6.36, 9.466], [5.555, 2.891, 5.972], [8.588, 9.178, 11.483], [9.461, 0.794, 8.819], [3.743, 1.508, 8.944], [9.966, 0.881, 7.289], [8.418, 7.83, 12.372], [0.534, 10.145, 6.977], [2.902, 4.169, 6.12], [2.411, 9.718, 8.716], [6.188, 6.323, 10.107], [6.595, 4.036, 5.46], [5.191, 4.868, 12.188], [0.008, 2.388, 7.012], [3.469, 9.369, 13.604], [5.956, 7.359, 12.657], [3.887, 6.79, 11.195], [1.77, 7.803, 11.91], [0.559, 6.25, 8.827], [9.084, 4.483, 6.059], [7.275, 7.676, 13.566], [1.488, 8.949, 7.63], [4.756, 3.723, 9.893], [8.576, 0.774, 6.479], [6.12, 1.372, 5.797], [6.996, 5.216, 7.76], [7.029, 0.372, 6.734], [2.335, 6.51, 11.054], [2.605, 8.134, 6.744], [6.599, 0.377, 8.358], [6.583, 7.89, 6.287], [3.961, 3.616, 20.507], [0.387, 7.296, 18.9], [6.43, 5.564, 24.604], [1.511, 0.316, 22.798], [9.553, 3.86, 20.475], [2.622, 9.063, 23.08], [9.229, 9.709, 17.201], [9.288, 3.815, 22.6], [5.302, 9.129, 20.441], [1.571, 5.658, 19.399], [8.102, 3.718, 19.018], [1.176, 2.267, 18.471], [3.988, 2.066, 24.568], [1.58, 9.084, 19.147], [0.036, 0.313, 24.185], [4.041, 0.317, 22.604], [9.237, 2.066, 24.559], [2.625, 2.066, 23.089], [7.872, 5.564, 23.076], [9.235, 5.569, 24.555], [6.432, 9.059, 24.605], [8.105, 2.014, 21.019], [1.179, 2.064, 24.612], [5.287, 0.311, 24.189], [4.039, 3.813, 22.605], [3.047, 5.546, 20.946], [2.793, 9.085, 20.946], [6.758, 3.812, 22.797], [4.148, 7.516, 20.53], [5.285, 7.311, 24.182], [2.8, 4.017, 18.863], [5.286, 3.812, 24.19], [7.874, 2.063, 23.082], [0.181, 5.612, 20.86], [0.088, 2.185, 20.51], [1.508, 3.814, 22.799], [8.042, 5.612, 20.826], [2.9, 7.299, 18.957], [9.286, 7.313, 22.593], [6.758, 0.313, 22.795], [1.116, 8.223, 14.332], [5.663, 6.606, 19.549], [6.732, 2.167, 19.523], [0.033, 3.814, 24.188], [0.458, 6.13, 14.587], [2.622, 5.566, 23.082], [1.178, 5.567, 24.606], [9.29, 0.318, 22.597], [9.815, 7.376, 15.922], [4.036, 7.312, 22.598], [6.431, 2.06, 24.608], [4.217, 0.326, 20.371], [0.178, 9.057, 20.695], [3.088, 10.416, 18.778], [9.593, 0.348, 20.486], [1.464, 9.374, 16.868], [5.54, 0.801, 18.696], [5.583, 3.924, 19.278], [7.702, 1.024, 16.15], [0.033, 7.314, 24.18], [8.209, 9.029, 20.737], [1.505, 7.314, 22.788], [3.988, 9.062, 24.555], [7.872, 9.063, 23.074], [8.337, 5.954, 16.278], [8.29, 0.845, 18.8], [6.756, 7.313, 22.787], [1.18, 9.061, 24.605], [9.483, 7.385, 20.424], [9.237, 9.065, 24.55], [3.986, 5.567, 24.56], [2.816, 2.014, 20.814], [9.752, 0.014, 14.734], [7.613, 0.475, 14.19], [5.686, 0.58, 14.064], [10.098, 1.887, 17.101], [7.83, 9.395, 10.064], [7.275, 8.97, 14.574], [0.523, 0.339, 18.996], [2.316, 2.218, 16.872], [9.723, 4.811, 15.604], [6.673, 5.175, 17.138], [6.826, 9.024, 18.432], [4.948, 2.194, 11.996], [3.854, 4.199, 16.299], [6.983, 5.378, 19.041], [8.305, 6.711, 18.415], [0.493, 2.491, 14.542], [0.289, 4.132, 18.775], [3.081, 1.653, 13.985], [3.735, 0.194, 16.336], [10.463, 9.16, 15.817], [5.339, 2.037, 20.937], [4.152, 0.712, 12.873]]}, "structure_after_r2SCAN": {"cell_angstrom": [10.5, 10.5, 30.0], "elements": "O O Si O O O O Si Si O O Si O O O Si O O Si Si Si O O Si O O O Si O O Si Si O O O O O Si Si O O O Si Si O O Si O O Si O O O O O O O O O Si O Si Si O O O O Si Si O O Si Hf O O O Hf Hf O O O Hf O Hf O Hf Hf O O Hf Hf O O O O Hf O O O O Hf Hf O Hf Hf O O O O O O O O O Hf Hf Hf Hf O O O O O Hf O O Hf O O O O Hf O O O Hf Hf O O O Hf O O O O Ta O O O O O O O O Ba O Ba Ta O Ba O O Ba Ta O Ta", "tags": "1000101110101100011011011111001100111011010100010001010111100101000010001122121211112122222221222112121221121122111212221221111111121222112212211111111111111111111111", "positions_angstrom": [[9.907, 1.512, 11.936], [0.514, 7.755, 8.186], [7.578, 5.099, 6.225], [5.448, 2.96, 7.579], [10.122, 9.506, 11.023], [6.96, 9.418, 6.008], [7.865, 10.17, 12.328], [8.447, 2.516, 11.6], [2.833, 0.416, 9.717], [1.35, 4.02, 5.64], [1.296, 10.373, 12.65], [0.034, 3.964, 6.625], [1.412, 0.997, 10.283], [7.436, 6.322, 14.366], [3.249, 5.728, 5.871], [6.077, 6.374, 8.478], [7.47, 6.648, 5.651], [10.06, 6.061, 10.107], [0.382, 0.397, 11.384], [3.808, 7.034, 6.635], [5.55, 3.528, 11.299], [9.584, 3.719, 11.256], [5.039, 7.69, 5.806], [8.595, 0.793, 17.026], [1.514, 5.14, 11.588], [7.778, 1.461, 10.511], [7.969, 2.118, 13.233], [5.351, 6.324, 11.504], [6.71, 7.757, 7.912], [0.316, 5.029, 7.816], [7.926, 0.373, 9.371], [1.886, 8.884, 12.999], [4.504, 6.445, 8.009], [2.979, 3.756, 7.712], [1.886, 5.109, 14.931], [3.649, 10.44, 11.04], [9.943, 5.691, 12.859], [4.164, 3.02, 8.536], [10.341, 5.11, 11.415], [7.144, 3.567, 11.319], [4.05, 3.232, 5.388], [2.061, 6.317, 9.437], [5.555, 2.891, 5.972], [8.591, 9.103, 11.352], [9.461, 0.794, 8.819], [3.743, 1.508, 8.944], [9.966, 0.881, 7.289], [8.423, 7.753, 12.23], [0.534, 10.145, 6.977], [2.902, 4.169, 6.12], [2.411, 9.718, 8.716], [6.175, 6.305, 10.098], [6.595, 4.036, 5.46], [5.212, 4.86, 12.191], [0.008, 2.388, 7.012], [3.331, 9.329, 13.582], [5.911, 7.417, 12.563], [3.846, 6.724, 11.205], [1.721, 7.803, 11.803], [0.559, 6.25, 8.827], [9.084, 4.483, 6.059], [7.276, 7.622, 13.419], [1.488, 8.949, 7.63], [4.712, 3.743, 9.893], [8.576, 0.774, 6.479], [6.12, 1.372, 5.797], [6.996, 5.216, 7.76], [7.029, 0.372, 6.734], [2.3, 6.475, 11.024], [2.605, 8.134, 6.744], [6.599, 0.377, 8.358], [6.583, 7.89, 6.287], [3.518, 3.592, 20.151], [-0.037, 7.258, 18.578], [5.911, 5.526, 24.25], [0.992, 0.278, 22.444], [9.105, 3.81, 20.131], [2.103, 9.025, 22.725], [8.912, 9.658, 16.976], [8.769, 3.776, 22.245], [4.848, 9.085, 20.059], [1.124, 5.618, 19.053], [7.673, 3.672, 18.656], [0.874, 2.201, 18.256], [3.469, 2.028, 24.214], [1.131, 9.042, 18.856], [-0.483, 0.274, 23.831], [3.522, 0.279, 22.25], [8.718, 2.027, 24.205], [2.106, 2.028, 22.734], [7.353, 5.525, 22.722], [8.716, 5.53, 24.201], [5.913, 9.021, 24.25], [7.612, 1.987, 20.68], [0.66, 2.026, 24.258], [4.768, 0.272, 23.834], [3.52, 3.775, 22.25], [2.57, 5.512, 20.6], [2.34, 9.037, 20.616], [6.238, 3.773, 22.443], [3.699, 7.473, 20.177], [4.766, 7.273, 23.828], [2.406, 3.996, 18.516], [4.767, 3.774, 23.835], [7.355, 2.025, 22.727], [-0.29, 5.581, 20.514], [-0.388, 2.137, 20.258], [0.989, 3.776, 22.444], [7.543, 5.536, 20.5], [2.479, 7.282, 18.614], [8.767, 7.274, 22.238], [6.239, 0.274, 22.44], [0.895, 8.203, 14.168], [5.211, 6.57, 19.184], [6.295, 2.129, 19.166], [-0.486, 3.776, 23.833], [0.332, 6.086, 14.515], [2.103, 5.527, 22.728], [0.659, 5.528, 24.252], [8.771, 0.279, 22.243], [9.584, 7.279, 15.781], [3.517, 7.273, 22.244], [5.912, 2.022, 24.254], [3.787, 0.284, 20.041], [-0.293, 8.991, 20.388], [2.622, 10.425, 18.502], [9.146, 0.3, 20.177], [1.104, 9.311, 16.652], [5.112, 0.757, 18.334], [5.151, 3.888, 18.913], [7.418, 1.002, 15.928], [-0.486, 7.275, 23.825], [7.73, 8.98, 20.392], [0.986, 7.276, 22.433], [3.469, 9.024, 24.2], [7.353, 9.024, 22.72], [8.154, 5.818, 16.085], [7.883, 0.792, 18.516], [6.237, 7.275, 22.432], [0.661, 9.022, 24.25], [9.023, 7.337, 20.079], [8.718, 9.026, 24.195], [3.468, 5.528, 24.205], [2.33, 2.007, 20.41], [9.554, 0.047, 14.551], [7.515, 0.423, 14.0], [5.581, 0.408, 13.922], [9.778, 1.858, 16.902], [7.867, 9.333, 9.929], [7.346, 8.878, 14.466], [0.108, 0.303, 18.757], [1.977, 2.106, 16.643], [9.607, 4.723, 15.474], [6.338, 5.175, 16.8], [6.426, 8.981, 18.067], [4.911, 2.195, 11.981], [3.726, 3.992, 16.048], [6.542, 5.344, 18.706], [7.925, 6.675, 18.161], [0.353, 2.465, 14.419], [-0.102, 4.054, 18.495], [3.039, 1.678, 13.936], [3.414, 0.065, 16.131], [10.136, 9.092, 15.586], [4.873, 2.012, 20.572], [4.062, 0.698, 12.796]]}, "run_times": ["melt and quench of 2 cells with the learned potential PET-MAD, 64 runs (166 atoms): 1,967 to 9,373 s each on 4 vCPUs (AMD EPYC, Intel Xeon).", "r²SCAN relaxation, 128 runs (166 atoms): 128 to 1,095 s each on 16 vCPUs (AMD EPYC, Intel Xeon).", "HSE06 single point, 4 runs (166 atoms): 546 to 1,048 s each on 16 vCPUs (AMD EPYC, Intel Xeon)."]}